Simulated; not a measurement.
{"series": "Ions by the loss of CO from Ru(allyl)(CO)3X, in the gas", "what_changes": "the ligand X", "about": "These values are gathered from the members' own records, and the series may have further members that aren't given here. A pair of members is compared in the methods that have both. The methods disagree on it if two put it in opposite orders, each by more than any stated margin, and it's otherwise too close to tell if one is within that margin. Signs are counted likewise. A percentage is null where the mean size is within the margin. Agreement between methods doesn't show that they're right.", "quantities": [{"quantity": "the threshold at 0 K of dissociative ionisation, in eV", "methods_and_checks": ["A threshold is the least energy that an electron has to bring for the parts at rest, with no barrier or resonance calculated, and a negative one means that the step gives out energy. Single points in PySCF, in a triple-zeta basis with diffuse functions (quadruple zeta for CCSD(T)), on ωB97X-D3(BJ) structures, with a shared spin–orbit shift and, unless the value is vertical, zero-point energy. A member may never have been made. Each ion has the lowest form that any start reached. Other isomers weren't searched for, and may lie lower. The check that follows covers only the members that are marked as within it. On 16 measured thresholds of dissociative ionisation (of halomethanes, three hydrides and three carbonyls), ωB97M-V is off by a mean of 0.25 eV (2.1%), which passes the limit of 3% that was set beforehand, as do its trends."], "members": [{"member": "e⁻ + Ru(allyl)Cl(CO)3 → Ru(allyl)Cl(CO)2⁺ + CO + 2 e⁻ (X = Cl)", "ωB97M-V": 9.63, "PBE0-D3(BJ)": 9.77, "r²SCAN-D4": 9.79, "B2GP-PLYP-D3(BJ)": 10.0}, {"member": "e⁻ + Ru(allyl)Br(CO)3 → Ru(allyl)Br(CO)2⁺ + CO + 2 e⁻ (X = Br)", "ωB97M-V": 9.5, "PBE0-D3(BJ)": 9.63, "r²SCAN-D4": 9.64, "B2GP-PLYP-D3(BJ)": 9.81}, {"member": "e⁻ + Ru(allyl)I(CO)3 → Ru(allyl)I(CO)2⁺ + CO + 2 e⁻ (X = I)", "ωB97M-V": 9.2, "PBE0-D3(BJ)": 9.32, "r²SCAN-D4": 9.31, "B2GP-PLYP-D3(BJ)": 9.38}], "agreement": {"margin": 0.05, "all methods": {"on_each_member's_sign": {"agree": 3, "disagree": 0}, "on_each_pair's_order": {"agree": 3, "disagree": 0}}, "PBE0-D3(BJ) against ωB97M-V": {"on_each_member's_sign": {"agree": 3, "disagree": 0}, "on_each_pair's_order": {"agree": 3, "disagree": 0}, "mean_difference": 0.13, "mean_absolute_difference_as_percent_of_the_mean_size": 1.4, "mean_absolute_difference_in_changes_between_members_as_percent_of_their_mean_size": 4.7}, "r²SCAN-D4 against ωB97M-V": {"on_each_member's_sign": {"agree": 3, "disagree": 0}, "on_each_pair's_order": {"agree": 3, "disagree": 0}, "mean_difference": 0.137, "mean_absolute_difference_as_percent_of_the_mean_size": 1.4, "mean_absolute_difference_in_changes_between_members_as_percent_of_their_mean_size": 11.6}, "B2GP-PLYP-D3(BJ) against ωB97M-V": {"on_each_member's_sign": {"agree": 3, "disagree": 0}, "on_each_pair's_order": {"agree": 3, "disagree": 0}, "mean_difference": 0.287, "mean_absolute_difference_as_percent_of_the_mean_size": 3.0, "mean_absolute_difference_in_changes_between_members_as_percent_of_their_mean_size": 44.2}}}, {"quantity": "the threshold at 0 K of dissociative attachment, with the electron on what remains, in eV", "methods_and_checks": ["A threshold is the least energy that an electron has to bring for the parts at rest, with no barrier or resonance calculated, and a negative one means that the step gives out energy. Single points in PySCF, in a triple-zeta basis with diffuse functions (quadruple zeta for CCSD(T)), on ωB97X-D3(BJ) structures, with a shared spin–orbit shift and, unless the value is vertical, zero-point energy. A member may never have been made. Each ion has the lowest form that any start reached. Other isomers weren't searched for, and may lie lower. Thresholds of attachment aren't checked against measurements."], "members": [{"member": "e⁻ + Ru(allyl)Cl(CO)3 → Ru(allyl)Cl(CO)2⁻ + CO (X = Cl)", "ωB97M-V": -0.5, "PBE0-D3(BJ)": -0.39, "r²SCAN-D4": -0.46, "B2GP-PLYP-D3(BJ)": -0.41}, {"member": "e⁻ + Ru(allyl)Br(CO)3 → Ru(allyl)Br(CO)2⁻ + CO (X = Br)", "ωB97M-V": -0.57, "PBE0-D3(BJ)": -0.44, "r²SCAN-D4": -0.5, "B2GP-PLYP-D3(BJ)": -0.45}, {"member": "e⁻ + Ru(allyl)I(CO)3 → Ru(allyl)I(CO)2⁻ + CO (X = I)", "ωB97M-V": -0.72, "PBE0-D3(BJ)": -0.56, "r²SCAN-D4": -0.61, "B2GP-PLYP-D3(BJ)": -0.49}], "agreement": {"margin": 0.05, "all methods": {"on_each_member's_sign": {"agree": 3, "disagree": 0}, "on_each_pair's_order": {"agree": 1, "disagree": 0, "too_close_to_tell": 2}}, "PBE0-D3(BJ) against ωB97M-V": {"on_each_member's_sign": {"agree": 3, "disagree": 0}, "on_each_pair's_order": {"agree": 2, "disagree": 0, "too_close_to_tell": 1}, "mean_difference": 0.133, "mean_absolute_difference_as_percent_of_the_mean_size": 22.3, "mean_absolute_difference_in_changes_between_members_as_percent_of_their_mean_size": 22.7}, "r²SCAN-D4 against ωB97M-V": {"on_each_member's_sign": {"agree": 3, "disagree": 0}, "on_each_pair's_order": {"agree": 2, "disagree": 0, "too_close_to_tell": 1}, "mean_difference": 0.0733, "mean_absolute_difference_as_percent_of_the_mean_size": 12.3, "mean_absolute_difference_in_changes_between_members_as_percent_of_their_mean_size": 31.8}, "B2GP-PLYP-D3(BJ) against ωB97M-V": {"on_each_member's_sign": {"agree": 3, "disagree": 0}, "on_each_pair's_order": {"agree": 1, "disagree": 0, "too_close_to_tell": 2}, "mean_difference": 0.147, "mean_absolute_difference_as_percent_of_the_mean_size": 24.6, "mean_absolute_difference_in_changes_between_members_as_percent_of_their_mean_size": 63.6}}}]}